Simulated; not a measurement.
{"film": "amorphous In–Zn oxide (In:Zn = 2:1)", "defect": "a proton", "series": "Protons in whole cells of amorphous In–Ga–Zn oxides, from film to film", "method": "Plane-wave PAW DFT in our DFT code, at the one k-point (¼, ¼, ¼) and at the film's own fixed lattice. r²SCAN found the structures, with the middle of a smooth cutoff at 330 eV in the searches and then at 540 eV. HSE06, DD-PBE0 and HISS are single points at those structures, at 510 eV. DD-PBE0 has 1/ε∞ = 0.246 of exact exchange, by the film's calculated ε∞, and HISS is a double range-separated hybrid. An even number of electrons was relaxed without spin, and then tested for a lower magnetic state in r²SCAN, but not in the hybrids. \"HSE06, relaxed\" has each structure converged again in HSE06. The search alone was at the k-point (½, ½, ½). A site is named by the metals about its O in the perfect film. The proton was relaxed from three starts on every O, and from more on the lower ones, with no anneal of the film. The hydride was relaxed in holes throughout the cell, and again about the lowest. A minimum or a hop wasn't kept if its atoms that move over 0.5 Å are 20 or more, and form a chain across the cell, and so join their own images. A glass can relax for good when it's disturbed. So at low or limiting minima the defect was undone and the film relaxed, and any gain of over 0.05 eV was added back there, and at each minimum that is nearer to that film than to the first. That test can miss a gain, so a low site may still owe some of its depth to one. It can also find a gain that a form hadn't taken, which puts that form too high. At −1, H was also searched throughout the cell as a hydroxyl beside two electrons that metals trap, mostly by drawing two metals together as the O between them made way. That search was at (¼, ¼, ¼), and passed over any form whose undoing left the glass itself lower. Each such form has its own correction for images. It had no hops, so how fast it arises is unknown. The table's energies are r²SCAN single points at 540 eV on the search's structures. An O's lowest minimum may also be one that the search for hops came upon, and the low sites were searched hardest. The cell's lowest were relaxed again at 540 eV. A linear fit of ours, of the hybrids' energies to interatomic distances, then picked any further minima of charge +1 that a hybrid might put under the lowest, and up to three of those were converged too. One was passed over if it lay in another relaxed film, or if its own or a neighbour's undoing showed a gain in r²SCAN, or by that fit one of over half its depth in a hybrid. No value is the fit's. A formation energy has the Fermi level at the same method's conduction edge, with the atoms at rest, counts O from ½O₂ and H from ½H₂, and has Kumagai and Oba's correction for a charge's images, as the mean over the cell's converged structures at that charge. The level is the Fermi level at which the lowest forms that were found at the two charges tie, wherever they lie in the cell. It's counted from that edge, so one in the gap is negative. Lengths, charges and harmonic wavenumbers are r²SCAN's. In, Ga and Zn count as bonded to O within 2.65, 2.35 and 2.5 Å, and to H within 2.45, 2.2 and 2.25. A bond to O is broken or made if it passes that by 0.15 Å on both sides.", "film's_making": "The film is modelled by 8 cubic, periodic and stoichiometric cells of 168 atoms, with no surface and no hydrogen of their own. A learned potential cooled each from a melt, at 30 K/ps from 1,900 to 700 K, at no pressure. Most compositions were cooled more slowly, but those like this one then tend to crystallise. r²SCAN relaxed the cells to zero pressure, though a cube keeps a shear stress of about 1 GPa, and aged them: it put a vacancy (neutral, and +2) or a proton at each O, or a hydride beside each metal atom, relaxed, undid that and relaxed again, and kept any form that was over 0.04 eV lower with no O–O or metal–metal bond. A wider search can still find lower ones. A sputtered or ALD film isn't made so, and its structure may differ.", "known_errors": "In six cells of different compositions, r²SCAN's search for the proton went on with more starts at every O and about 70% more hops, which lowered the lowest site in one, by 0.06 eV. An anneal by a learned potential, of 32 ps at up to 900 K, then led to a deeper site in two, by 0.12 and 0.18 eV (9 and 15% of the long-range barrier), or in all six, by up to 0.5, if changes that span the cell count. None of those cells was of lowered density. Some of a site's depth in a hybrid may be a gain of the film's that r²SCAN lacks. The remaining tests were of defects at single sites in such films. Forms in five compositions were relaxed again in cells eight times as large, in r²SCAN at the lower cutoff and with no new search. Some bare vacancies then gave their electrons to the band, and fell by 0.4 to 1.5 eV (30% of r²SCAN's gap or more), so the small cell can hold forms that a film wouldn't. They were all three neutral ones whose filled level lay within 0.3 eV of the conduction edge, three of 13 from there to 0.7, and seven of nine at +1 within 0.6, but none of 13 deeper forms. With electrons kept at the defect, 39 levels moved by 0.05 eV (root mean square; 4% of that gap), and 81 formation energies by 0.06, but 20 others, in which more than five atoms move over 0.5 Å, by 0.18 (15%). At the same structures, 16 r²SCAN levels differed in VASP by 0.04 eV, and 40 formation energies by 0.07 (root mean squares; 3 and 5% of the gap). From each method's conduction edge, 29 levels lay on average 0.57 eV higher in r²SCAN than in the RPA with G₀W₀'s edge, and 0.40 higher in HSE06 (19 and 14% of G₀W₀'s gap). DD-PBE0's and HISS's differed from the RPA's by 2 and 5% of it (root mean squares), though their gaps are 17% wider. Those tests were made before the hydroxyl was searched at −1. With about twice the starts its energy stayed within 0.05 eV at 17 of 24 sites, fell at six, by up to 0.3 eV (about 25% of r²SCAN's gap), and rose at one, by 0.4. A site then also starts from the whole cell's other minima, which lowered about one in eight, by a median of 0.3 eV and up to 1.2. Others may be missed by as much. In cells eight times as large, 20 forms with two electrons trapped beside one H were relaxed again too. Five of the nine whose filled level lay over r²SCAN's conduction edge or within 0.3 eV of it gave them to the band, but none of 11 deeper ones. With their electrons kept, their levels moved by 0.05 eV (root mean square; 3% of r²SCAN's gap). With the hydroxyl, 13 r²SCAN levels differed in VASP by 0.02 eV (2% of the gap), and 11 lay on average 0.57 eV over the RPA's, HSE06's 0.36 over, DD-PBE0's 0.04 under and HISS's 0.06 over (19, 12, 1 and 2% of G₀W₀'s gap). The correction for images puts its whole charge at the H, which by a model of two point charges lowers its level by about 0.02 eV.", "lab_check": "We found no measured thermodynamic level or formation energy of this defect in an amorphous film, so those and their trends with composition are unchecked. r²SCAN and HSE06 make H a shallow donor in crystalline ZnO, In₂O₃ and β-Ga₂O₃, as H or muonium is observed to be, while DD-PBE0 and HISS put its (+1/−1) level 0.3 eV under β-Ga₂O₃'s conduction edge. In dense amorphous InGaZnO₄ each method makes the lowest H⁺ stabler than the lowest H⁻ up to the conduction edge, in all eight cells, and in HSE06 no neutral atom was stable at any of 58 sites, as measured carriers and muons imply. A hydroxyl beside two trapped electrons, which was searched after that check, is stabler than the cell's lowest H⁺ at the edge in one of them in DD-PBE0 and HISS, and in none in r²SCAN or HSE06. With no bar set, H⁻'s filled level there (at the 50 or so sites where it stood out from the valence band) was on average 27% shallower in HSE06 than a measured state that grows with H but may be OH's, and 3 to 6% deeper in HISS and DD-PBE0. Five of hydrogen's harmonic wavenumbers in crystalline ZnO and In₂O₃ were 5.3% from measured ones in r²SCAN (root mean square, with the stretches' anharmonicity taken out), which just misses our bar of 5%. HSE06's gap of amorphous InGaZnO₄ is 21% under measured ones, and DD-PBE0's and HISS's are 8 to 9% over.", "cell": {"name": "cell 4", "atoms": "In48 Zn24 O96", "side_Å": 13.02, "film's_density_g/cm³": 6.48, "defects_per_cm³": "5e+20"}, "table_in_r²SCAN": {"columns": "the O and its metals; and at its lowest minimum, H's distances to that O and to the next in Å, the furthest move of an atom of the film in Å, and the energy. Energies are in eV, over the table's lowest.", "rows": ["72 In3 0.990 2.09 0.9 1.36", "73 In4 0.985 1.84 0.7 1.12", "74 In4 1.011 1.61 0.9 0.63", "75 In4 1.013 1.69 0.9 1.20", "76 InZn3 0.989 1.87 1.4 0.66", "77 In3 1.030 1.51 1.5 0.65", "78 In3 0.975 2.15 0.5 0.21", "79 In3Zn 0.985 1.79 0.5 1.81", "80 In2Zn 0.974 2.08 0.2 0.80", "81 In2Zn2 0.979 2.08 1.7 0.86", "82 In2Zn2 0.972 2.39 1.5 0.85", "83 In3Zn 1.020 1.59 1.2 0.49", "84 In3Zn 0.974 2.15 0.5 0.73", "85 In2Zn 1.011 1.62 0.8 0.79", "86 In2Zn 1.021 1.55 0.4 0.47", "87 In4 1.003 1.72 0.9 0.58", "88 In3Zn 1.033 1.55 1.4 0.41", "89 In3 1.014 1.64 0.4 1.60", "90 InZn3 0.991 1.75 1.1 1.17", "92 In2Zn 1.017 1.51 0.5 0.93", "93 In4 1.007 1.55 1.3 1.27", "94 In2Zn2 0.979 1.90 0.6 0.50", "95 In3 0.978 2.12 1.4 0.54", "96 In4 1.058 1.45 0.4 2.03", "97 In2Zn3 0.975 2.01 1.6 0.98", "98 In2Zn2 0.984 1.84 0.7 1.24", "99 In3Zn 1.008 1.61 0.7 1.18", "100 In2Zn2 0.974 2.24 1.4 0.56", "101 In2Zn2 1.009 1.56 0.9 1.20", "102 In2Zn2 0.976 2.25 1.8 0.64", "103 In3Zn 0.967 2.16 0.5 1.14", "104 InZn3 1.036 1.48 0.5 0.19", "105 In3 1.039 1.47 1.4 0.48", "106 In4 0.986 1.73 1.4 0.82", "107 In4 0.993 1.80 0.4 1.21", "108 In4 0.991 1.74 0.5 1.47", "109 In4 1.028 1.55 0.5 1.20", "110 In3Zn 0.979 2.03 0.6 1.37", "111 In2Zn2 0.988 1.79 0.8 0.91", "112 In4 0.986 1.92 0.3 1.35", "113 In3Zn 1.037 1.50 0.7 0.53", "114 In4Zn 0.988 2.04 0.7 1.26", "115 In3Zn 0.981 1.88 1.2 1.02", "116 In2Zn 1.014 1.61 1.5 0.29", "117 In3Zn 0.984 1.99 0.7 1.47", "118 In2Zn 1.001 1.70 1.4 0.36", "119 In3Zn 0.971 2.27 0.7 1.41", "120 In4 0.989 1.77 0.3 1.36", "121 In4 0.988 1.80 0.7 1.02", "122 In2Zn 0.981 1.83 0.8 0.83", "123 In2Zn2 1.010 1.52 1.4 0.91", "124 In2Zn 1.004 1.58 1.1 0.00", "125 In3Zn 0.989 1.82 0.5 1.37", "126 In3Zn 1.006 1.62 0.8 0.79", "128 InZn3 0.973 2.16 1.3 0.73", "129 In4 0.989 1.97 0.8 1.73", "130 In3 0.980 2.12 0.8 0.67", "131 In4 0.978 1.93 0.5 1.28", "132 InZn3 0.971 1.87 0.6 0.99", "133 In3 1.017 1.62 0.7 1.24", "134 Zn4 0.993 1.77 0.4 1.34", "135 In2Zn2 0.975 1.86 0.8 1.04", "136 In2Zn2 0.981 2.28 1.3 1.63", "137 In3Zn 0.988 1.91 0.8 0.64", "138 In3Zn 0.976 2.47 0.8 1.38", "139 InZn3 0.983 2.04 0.8 1.15", "140 In2Zn2 0.982 1.85 0.5 1.28", "141 In3Zn 0.999 1.63 0.3 1.47", "142 In2Zn 0.985 1.89 0.3 0.71", "143 In4 0.970 2.53 1.0 0.97", "144 In3Zn 0.971 2.18 1.4 0.93", "145 In3Zn 0.974 2.34 1.9 1.04", "146 In3Zn 0.994 1.74 0.7 1.31", "147 In3Zn 1.021 1.54 0.4 1.76", "148 InZn3 1.013 1.73 0.5 0.97", "149 In4 1.019 1.61 0.4 1.85", "150 In3Zn2 0.995 1.68 0.8 0.84", "151 In2Zn 0.974 2.33 0.6 0.71", "152 In4 0.990 1.81 0.9 1.74", "153 In3Zn 1.041 1.58 1.0 0.59", "154 In2Zn2 0.995 1.66 0.7 0.60", "155 In3 0.971 2.42 0.8 0.33", "156 In2Zn2 0.970 2.32 0.3 1.32", "157 In2Zn2 0.985 1.76 0.7 0.78", "158 In2Zn2 0.974 2.10 0.8 1.05", "159 In4 0.986 1.97 0.4 1.84", "160 In4Zn 0.973 2.10 0.7 1.46", "161 In2Zn 0.992 1.68 0.8 0.41", "162 In4 0.967 2.42 0.8 0.88", "163 In3 1.026 1.50 0.8 0.73", "164 InZn2 0.993 1.70 0.7 0.55", "165 InZn3 1.023 1.58 0.5 0.90", "166 In2Zn 1.020 1.58 0.6 0.50", "167 In3Zn 0.995 1.83 1.3 0.97"], "mean_eV": 0.98, "standard_deviation_eV": 0.42, "mean_by_metals_eV": {"In2Zn": "0.57 at 12 sites", "In3": "0.78 at 10 sites", "InZn3": "0.85 at 8 sites", "In2Zn2": "0.96 at 16 sites", "In3Zn": "1.08 at 22 sites", "In4": "1.28 at 20 sites"}}, "O_on_which_no_minimum_was_kept": {"In4": 1, "In2Zn": 1}, "cell's_gap_eV": {"r²SCAN": 0.88, "HSE06": 1.9, "DD-PBE0": 2.55, "HISS": 2.79, "HSE06, relaxed": 1.97}, "lowest_at_charge_+1": [{"site": "O 124 (In2Zn)", "its_metals_in_the_perfect_film_(and_how_many_O_each_has)": "Zn at 1.92 Å (4 O), In at 2.07 Å (6 O), In at 2.09 Å (5 O)", "hydrogen_is": "a hydroxyl", "hydrogen": [{"nearest_O_Å": 1.004, "next_O_Å": 1.58, "between_those_O_Å": 2.57, "nearest_O's_metals": "Zn at 1.96 Å (4 O), In at 2.07 Å (5 O)", "Bader_charge_e": 0.61}], "H's_wavenumbers_cm⁻¹": [2916, 1266, 964], "film's_change": {"furthest_move": "In by 1.11 Å", "move_over_0.5_Å": "1 In", "bonds_broken": "1 In–O and 1 Zn–O", "bonds_made": "3 In–O"}, "atoms_within_3.5_Å_xyz": "H 0.00 0.00 0.00; O 0.26 -0.78 -0.58; O -0.09 1.28 0.92; Zn 1.09 0.21 -2.06; Zn -2.05 1.21 0.68; In 0.90 -2.14 0.85; Zn 2.49 0.64 0.59; O -0.51 -1.39 2.34; O 2.02 1.61 -1.01; Zn 0.50 2.77 -0.23; O -2.88 -0.49 0.13; In -0.22 0.77 2.98; O -0.41 1.00 -3.06; O 2.80 -1.15 1.29", "formation_energy_eV": {"r²SCAN": -1.82, "HSE06": -1.66, "DD-PBE0": -1.37, "HISS": -1.3, "HSE06, relaxed": -1.6}}, {"site": "O 124 (In2Zn)", "its_metals_in_the_perfect_film_(and_how_many_O_each_has)": "Zn at 1.92 Å (4 O), In at 2.07 Å (6 O), In at 2.09 Å (5 O)", "hydrogen_is": "a hydroxyl", "hydrogen": [{"nearest_O_Å": 0.975, "next_O_Å": 1.94, "between_those_O_Å": 2.9, "nearest_O's_metals": "Zn at 1.98 Å (4 O), In at 2.12 Å (5 O)", "Bader_charge_e": 0.57}], "H's_wavenumbers_cm⁻¹": [3501, 1059, 729], "film's_change": {"furthest_move": "In by 1.16 Å", "move_over_0.5_Å": "1 In", "bonds_broken": "1 In–O", "bonds_made": "2 In–O"}, "atoms_within_3.5_Å_xyz": "H 0.00 0.00 0.00; O 0.36 0.62 0.67; O -0.95 -0.94 -1.40; Zn 1.34 1.83 -0.55; Zn -0.18 -2.37 -0.19; O -1.28 -1.73 1.37; In 1.09 -0.55 2.27; In -2.60 -0.69 0.12; O 1.54 -2.07 0.80; O 2.51 0.43 -1.34; In -1.21 1.01 -2.53; O -0.16 2.56 -1.60; Zn 2.79 -1.30 -0.41; O -2.62 1.02 1.56; O -3.08 0.63 -1.49", "formation_energy_eV": {"r²SCAN": -1.63, "HSE06": -1.46, "DD-PBE0": -1.17, "HISS": -1.09, "HSE06, relaxed": -1.4}}, {"site": "O 78 (In3)", "its_metals_in_the_perfect_film_(and_how_many_O_each_has)": "In at 2.11 Å (5 O), In at 2.15 Å (6 O), In at 2.24 Å (5 O)", "hydrogen_is": "a hydroxyl", "hydrogen": [{"nearest_O_Å": 0.968, "next_O_Å": 2.34, "between_those_O_Å": 2.73, "nearest_O's_metals": "In at 2.21 Å (5 O), In at 2.26 Å (6 O), In at 2.46 Å (5 O)", "Bader_charge_e": 0.58}], "H's_wavenumbers_cm⁻¹": [3693, 886, 495], "film's_change": {"furthest_move": "O by 0.24 Å"}, "atoms_within_3.5_Å_xyz": "H 0.00 0.00 0.00; O -0.23 -0.21 -0.92; O -1.58 1.62 0.59; O -0.40 -0.93 2.34; O 2.15 0.63 1.46; Zn -1.67 0.48 2.18; In -1.81 1.60 -1.44; In 0.92 0.61 -2.61; In -1.79 -1.74 -1.52; In 1.83 2.37 0.30; In -0.84 -2.62 1.29; O 2.43 -1.74 -0.75; O 2.59 1.28 -1.42; In 1.79 -1.17 2.42; Zn 3.26 -0.08 -0.08; O 0.57 2.99 -1.29; Zn 0.96 -2.72 -1.74; O -3.11 -0.12 -1.35; O -0.53 -3.32 -0.66", "formation_energy_eV": {"r²SCAN": -1.61, "HSE06": -1.52, "DD-PBE0": -1.24, "HISS": -1.3, "HSE06, relaxed": -1.47}}], "lowest_H⁻_at_charge_−1,_from_165_starts": [{"hydrogen_is": "H on metal", "hydrogen": [{"nearest_O_Å": 2.723, "its_metals": "In at 1.84 Å (5 O), In at 1.96 Å (5 O)", "Bader_charge_e": -0.44}], "H's_wavenumbers_cm⁻¹": [1552, 785, 586], "film's_change": {"furthest_move": "O by 1.71 Å", "move_over_0.5_Å": "1 O", "bonds_broken": "1 In–O", "bonds_made": "1 In–O"}, "atoms_within_3.5_Å_xyz": "H 0.00 0.00 0.00; In 1.39 -1.11 0.45; In -0.79 1.24 -1.29; O -2.33 0.23 1.39; O 0.96 0.95 -2.41; O -0.77 2.68 0.33; O 0.13 -2.00 1.99; Zn -1.00 -2.11 -1.65; O -1.87 -0.45 -2.13; O 0.83 -2.44 -1.27; O 2.28 2.01 0.45; Zn -1.28 -0.71 2.71; O 2.89 -0.51 -1.14; O 2.40 -0.26 2.17; O -2.22 -2.51 -0.05; In -3.30 -0.58 -0.34; In 1.64 -1.20 -2.81", "formation_energy_eV": {"r²SCAN": 0.76, "HSE06": 0.68, "DD-PBE0": 0.38, "HISS": 0.25, "HSE06, relaxed": 0.64}}, {"hydrogen_is": "H on metal", "hydrogen": [{"nearest_O_Å": 2.742, "its_metals": "In at 1.86 Å (5 O), In at 1.91 Å (5 O)", "Bader_charge_e": -0.44}], "H's_wavenumbers_cm⁻¹": [1563, 753, 606], "film's_change": {"furthest_move": "O by 1.67 Å", "move_over_0.5_Å": "2 O", "bonds_broken": "1 In–O and 2 Zn–O", "bonds_made": "1 In–O"}, "atoms_within_3.5_Å_xyz": "H 0.00 0.00 0.00; In 1.35 -1.16 0.56; In -0.76 1.16 -1.32; O -0.84 2.59 0.35; O 0.77 -2.46 -1.12; O -2.37 0.17 1.51; O -1.90 -0.53 -2.06; Zn -1.06 -2.19 -1.52; O 0.97 0.82 -2.57; O 0.05 -2.00 2.10; O 2.19 1.89 0.49; O 2.85 -0.59 -1.06; Zn -1.34 -0.73 2.86; O 2.33 -0.31 2.31; In -3.33 -0.63 -0.23; O -2.28 -2.55 0.07; In 1.65 -1.33 -2.72; Zn 0.88 3.25 0.88", "formation_energy_eV": {"r²SCAN": 0.9, "HSE06": 0.75, "DD-PBE0": 0.45, "HISS": 0.23, "HSE06, relaxed": 0.72}}], "level_(+1/−1)_with_H⁻_alone_at_−1,_from_the_conduction_edge_eV": {"r²SCAN": 1.29, "HSE06": 1.17, "DD-PBE0": 0.88, "HISS": 0.77, "HSE06, relaxed": 1.12}, "methods_agree_on_its_sign": true, "lowest_hydroxyls_beside_two_trapped_electrons_at_charge_−1,_from_392_starts": [{"hydrogen_is": "a hydroxyl", "hydrogen": [{"nearest_O_Å": 0.981, "next_O_Å": 1.99, "between_those_O_Å": 2.96, "nearest_O's_metals": "In at 2.19 Å (5 O), In at 2.50 Å (6 O), In at 2.57 Å (4 O)", "Bader_charge_e": 0.57}], "trapped_electrons": {"of_the_highest_filled_level": "In with 4 O has 17% (and gains 0.52 e), In with 4 O has 16% (and gains 0.54 e)", "closest_of_those_metals": "In–In at 2.93 Å, against 3.64 in the perfect film"}, "H's_wavenumbers_cm⁻¹": [3433, 1002, 763], "film's_change": {"furthest_move": "O by 1.88 Å", "move_over_0.5_Å": "4 O and 1 Zn", "bonds_broken": "3 In–O and 1 Zn–O", "bonds_made": "1 In–O and 1 Zn–O"}, "atoms_within_3.5_Å_xyz": "H 0.00 0.00 0.00; O 0.30 0.82 -0.44; O -0.77 -1.78 0.47; In -1.55 1.24 -1.53; In 1.21 -2.47 0.42; O 0.80 1.41 2.48; O -1.77 -0.69 -2.30; In 0.05 2.85 1.02; In 2.28 0.40 -2.02; O -1.84 2.51 0.18; Zn 0.32 -0.47 3.10; In -2.19 -2.30 -0.91; In 2.75 1.44 1.43", "formation_energy_eV": {"r²SCAN": 0.46, "HSE06": 0.23, "DD-PBE0": -0.06, "HISS": -0.08, "HSE06, relaxed": 0.19}, "notes": ["Here, in r²SCAN, the highest filled level lies over the conduction edge or within 0.3 eV of it, so in a larger cell the band may take its electrons."]}, {"hydrogen_is": "a hydroxyl", "hydrogen": [{"nearest_O_Å": 0.99, "next_O_Å": 1.71, "between_those_O_Å": 2.66, "nearest_O's_metals": "Zn at 1.94 Å (4 O), In at 2.14 Å (5 O)", "Bader_charge_e": 0.6}], "trapped_electrons": {"of_the_highest_filled_level": "In with 3 O has 16% (and gains 0.59 e), In with 4 O has 16% (and gains 0.51 e)", "closest_of_those_metals": "In–In at 2.80 Å, against 3.60 in the perfect film"}, "H's_wavenumbers_cm⁻¹": [3200, 1068, 949], "film's_change": {"furthest_move": "O by 1.91 Å", "move_over_0.5_Å": "2 O, 1 Zn and 2 In", "bonds_broken": "4 In–O and 2 Zn–O", "bonds_made": "4 In–O and 1 Zn–O"}, "atoms_within_3.5_Å_xyz": "H 0.00 0.00 0.00; O 0.11 -0.26 0.95; O 0.25 0.82 -1.48; In 0.64 1.71 1.60; Zn -1.54 -0.69 1.86; In -0.16 -0.91 -2.56; In 2.44 0.66 -1.44; O 2.30 1.81 0.37; O -0.36 -2.67 -1.45; Zn -0.80 2.37 -1.82; O -1.43 2.22 1.75; O 1.95 -1.30 -2.15; In 1.77 -2.80 -0.65", "formation_energy_eV": {"r²SCAN": 0.71, "HSE06": 0.46, "DD-PBE0": 0.17, "HISS": 0.22, "HSE06, relaxed": 0.43}, "notes": ["Here, in r²SCAN, the highest filled level lies over the conduction edge or within 0.3 eV of it, so in a larger cell the band may take its electrons."]}, {"hydrogen_is": "a hydroxyl", "hydrogen": [{"nearest_O_Å": 1.044, "next_O_Å": 1.43, "between_those_O_Å": 2.47, "nearest_O's_metals": "Zn at 2.02 Å (5 O), Zn at 2.02 Å (5 O), Zn at 2.17 Å (5 O)", "Bader_charge_e": 0.62}], "trapped_electrons": {"of_the_highest_filled_level": "In with 4 O has 15% (and gains 0.55 e), In with 3 O has 14% (and gains 0.55 e)", "closest_of_those_metals": "In–In at 2.78 Å, against 3.32 in the perfect film"}, "H's_wavenumbers_cm⁻¹": [2213, 1280, 1239], "film's_change": {"furthest_move": "O by 2.31 Å", "move_over_0.5_Å": "1 O and 2 Zn", "bonds_broken": "2 In–O and 2 Zn–O", "bonds_made": "1 In–O and 5 Zn–O"}, "atoms_within_3.5_Å_xyz": "H 0.00 0.00 0.00; O 0.76 -0.70 0.13; O -1.17 0.82 -0.03; Zn -0.12 -1.20 1.88; Zn -0.05 -2.34 -0.71; In 1.92 1.17 -1.53; Zn 2.44 0.14 1.23; O -1.39 -1.39 -2.05; O 2.14 1.97 0.41; O -1.28 -2.57 0.83; In -1.89 1.44 1.86; In -0.02 -0.16 -3.02; In -2.81 -0.14 -1.13; O 0.00 2.12 2.50; In -1.53 2.73 -1.02; O 1.62 -0.52 2.83; O -1.38 -0.22 3.04", "formation_energy_eV": {"r²SCAN": 0.76, "HSE06": 0.47, "DD-PBE0": 0.18, "HISS": 0.09, "HSE06, relaxed": 0.42}, "notes": ["The film doesn't go back once this form is undone, but in r²SCAN stays 1.27 eV over where it began, which could hide a gain of its own."]}], "that_level_with_the_lower_of_H⁻_and_a_hydroxyl_beside_two_trapped_electrons_eV": {"r²SCAN": 1.14, "HSE06": 0.94, "DD-PBE0": 0.66, "HISS": 0.61, "HSE06, relaxed": 0.89}, "methods_agree_on_that_one's_sign": true, "note_on_it": "In r²SCAN it rests on a shallow trap, whose electrons the band may take in a larger cell.", "notes": ["The defect was undone at 83 minima of charge +1, and the film gained under 0.05 eV at each."], "run_times": ["rough r²SCAN relaxations of a search, in our DFT code, 54 runs (169 atoms): 320 to 633 s each on 8 vCPUs (AMD EPYC, Intel Xeon).", "r²SCAN single points at the search's sites, with the search for lower states, in our DFT code, 4 runs (169 atoms): 74 to 100 s each on one H200.", "rough r²SCAN relaxations of a search, in our DFT code, 22 runs (169 atoms): 13 to 59 s each on one H200.", "r²SCAN relaxation and single point, in our DFT code, 9 runs (169 atoms): 12 to 17 s each on one H200.", "single points in HSE06, DD-PBE0, HISS, with the search for lower states, in our DFT code, 21 runs (168 to 169 atoms): 36 to 75 s each on one H200.", "HSE06 relaxation and single point, in our DFT code, 10 runs (168 to 169 atoms): 19 to 34 s each on one H200.", "r²SCAN relaxation and single point, in our DFT code, 6 runs (168 to 169 atoms): 150 to 473 s each on 8 vCPUs (AMD EPYC, Intel Xeon).", "rough r²SCAN relaxations of a search, in our DFT code, 105 runs (168 to 169 atoms): 55 to 2,740 s each on 4 vCPUs (AMD EPYC, Intel Xeon).", "single points in r²SCAN, HSE06, DD-PBE0, HISS, with the search for lower states, in our DFT code (168 atoms): 123 s on one H200.", "single points in HSE06, with the search for lower states, in our DFT code (168 atoms): 38 s on one H200.", "the whole cell's rough r²SCAN force constants, by finite differences, in our DFT code, 18 runs (169 atoms): 121 to 161 s each on one H200.", "r²SCAN saddle search and single point, in our DFT code, 11 runs (169 atoms): 13 to 23 s each on one H200.", "HSE06 saddle search and single point, in our DFT code, 11 runs (169 atoms): 27 to 51 s each on one H200.", "the molecule H₂ in each method, in our DFT code (2 atoms): 141 s on 8 vCPUs (AMD EPYC).", "r²SCAN saddle search and single point, in our DFT code, 3 runs (169 atoms): 201 to 792 s each on 8 vCPUs (AMD EPYC, Intel Xeon).", "single points in HSE06, DD-PBE0, HISS, with the search for lower states, in our DFT code, 6 runs (169 atoms): 38 to 60 s each on one H100.", "HSE06 saddle search and single point, in our DFT code, 3 runs (169 atoms): 34 to 49 s each on one H100.", "the whole cell's rough r²SCAN force constants, by finite differences, in our DFT code, 3 runs (169 atoms): 138 to 187 s each on one H100.", "r²SCAN force constants by finite differences, in our DFT code, 9 runs (169 atoms): 10 to 18 s each on one H200.", "HSE06 relaxation and single point, in our DFT code, 3 runs (169 atoms): 24 to 29 s each on one H100.", "r²SCAN force constants by finite differences, in our DFT code, 3 runs (169 atoms): 318 to 674 s each on 8 vCPUs (AMD EPYC, Intel Xeon)."]}